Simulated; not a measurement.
{"series": "A film of a wurtzite-type crystal (0001), 8 cation planes thick, at the polar bulk's lattice, between N-ended VN(111) electrodes", "what_changes": "the film", "about": "These values are gathered from the members' own records, and the series may have further members that aren't given here. A pair of members is compared in the methods that have both. The methods disagree on it if two put it in opposite orders, each by more than any stated margin, and it's otherwise too close to tell if one is within that margin. Signs are counted likewise. A percentage is null where the mean size is within the margin. Agreement between methods doesn't show that they're right.", "quantities": [{"quantity": "the electron barrier at the top electrode, with the polarisation pointing towards it, with HSE06's band edges, in eV", "methods_and_checks": ["Each is a shorted, periodic stack at 0 K, relaxed in r²SCAN+rVV10 in VASP from one domain, with interfaces that the learned potential PET-MAD proposed. The other methods are single points on that structure. The electrodes are strained onto the film, by amounts and in cells that can differ between members. An alloy is one ordered arrangement. A stack with an electrode of pure Fe, Co or Ni has collinear spin, and any other has no spin, even if it's magnetic. A barrier is the distance from the Fermi level to the film's band edge, extrapolated to its outermost cations along the straight line of the electrostatic potential at its middle's atoms, whose slope is the field. In a polar (001) fluorite that line is fitted with a tail from each face, which falls to 31% a plane, so its field is the one that the middle would have without the faces' distortions. The values with HSE06's edges are r²SCAN+rVV10's, moved by HSE06's shift of the edge in the film's bulk, so for one bulk their changes are r²SCAN+rVV10's own. These ideal interfaces miss our marks against measured ones, which are rough, oxidised and full of defects. Our 52 barriers with HSE06's edges are a mean of 0.6 eV (28%) off, counting three that we couldn't calculate as wholly wrong, and their changes between electrodes 0.47 eV (94%), with 71% of signs right. In GaN the Fermi level always came out too near the valence band, by up to 1.2 eV. In our own tests, HSE06 in the whole stack differed from its edges alone by a mean of 0.15 eV, and by up to 0.7 (25%). An electrode twice as thick moved two stacks' barriers by up to 0.07 eV (3%), and Quantum ESPRESSO matched VASP's PBEsol barriers to a mean of 0.01 eV (under 1%). Faces of nearly the same energy can have very different barriers, and the search can miss a lower one. Between HfO₂, Hf₀.₅Zr₀.₅O₂ and ZrO₂ on one electrode, beyond the usual shift between those films, 30% of the barriers differed by over 0.25 eV (14% of their mean), and the worst by 2.5 eV, which can reverse the change on switching. So such a difference may come from the face that was found, and not from the film or electrode."], "members": [{"member": "AlN", "note": "Its cell has 58 Å², with an electrode strained by up to 6%. It has doubts on a distorted electrode.", "HSE06's edges on r²SCAN+rVV10's line-up": 4.2}, {"member": "Al₀.₆₇Sc₀.₃₃N", "note": "Its cell has 28 Å², with an electrode strained by up to 3%. It has doubts on a distorted electrode and spin.", "HSE06's edges on r²SCAN+rVV10's line-up": 2.57}, {"member": "Al₀.₈₆B₀.₁₄N", "note": "Its cell has 56 Å², with an electrode strained by up to 5%. It has doubts on a distorted electrode and spin. ", "HSE06's edges on r²SCAN+rVV10's line-up": 3.71}, {"member": "Al₀.₈₆Sc₀.₁₄N", "note": "Its cell has 61 Å², with an electrode strained by up to 4%. It has doubts on a distorted electrode.", "HSE06's edges on r²SCAN+rVV10's line-up": 3.25}, {"member": "GaN", "note": "Its cell has 61 Å², with an electrode strained by up to 3%. It has doubts on a distorted electrode and spin.", "HSE06's edges on r²SCAN+rVV10's line-up": 1.51}, {"member": "Ga₀.₆₇Sc₀.₃₃N", "note": "Its cell has 28 Å², with an electrode strained by up to 1%. It has doubts on a distorted electrode and spin.", "HSE06's edges on r²SCAN+rVV10's line-up": 2.59}, {"member": "ZnO", "note": "Its cell has 27 Å², with an electrode strained by up to 4%. It has doubts on a distorted electrode, spin and carriers that may spill into the film in r²SCAN+rVV10.", "HSE06's edges on r²SCAN+rVV10's line-up": 0.8}, {"member": "Zn₀.₆₇Mg₀.₃₃O", "note": "Its cell has 27 Å², with an electrode strained by up to 3%. It has doubts on a distorted electrode, spin and a band edge that may pin a lower method.", "HSE06's edges on r²SCAN+rVV10's line-up": 1.23}]}, {"quantity": "the electron barrier at the top electrode, with the polarisation pointing towards it, in eV", "methods_and_checks": ["Each is a shorted, periodic stack at 0 K, relaxed in r²SCAN+rVV10 in VASP from one domain, with interfaces that the learned potential PET-MAD proposed. The other methods are single points on that structure. The electrodes are strained onto the film, by amounts and in cells that can differ between members. An alloy is one ordered arrangement. A stack with an electrode of pure Fe, Co or Ni has collinear spin, and any other has no spin, even if it's magnetic. A barrier is the distance from the Fermi level to the film's band edge, extrapolated to its outermost cations along the straight line of the electrostatic potential at its middle's atoms, whose slope is the field. In a polar (001) fluorite that line is fitted with a tail from each face, which falls to 31% a plane, so its field is the one that the middle would have without the faces' distortions. These ideal interfaces miss our marks against measured ones, which are rough, oxidised and full of defects. Our 52 barriers with HSE06's edges are a mean of 0.6 eV (28%) off, counting three that we couldn't calculate as wholly wrong, and their changes between electrodes 0.47 eV (94%), with 71% of signs right. In GaN the Fermi level always came out too near the valence band, by up to 1.2 eV. In our own tests, HSE06 in the whole stack differed from its edges alone by a mean of 0.15 eV, and by up to 0.7 (25%). An electrode twice as thick moved two stacks' barriers by up to 0.07 eV (3%), and Quantum ESPRESSO matched VASP's PBEsol barriers to a mean of 0.01 eV (under 1%). Faces of nearly the same energy can have very different barriers, and the search can miss a lower one. Between HfO₂, Hf₀.₅Zr₀.₅O₂ and ZrO₂ on one electrode, beyond the usual shift between those films, 30% of the barriers differed by over 0.25 eV (14% of their mean), and the worst by 2.5 eV, which can reverse the change on switching. So such a difference may come from the face that was found, and not from the film or electrode."], "members": [{"member": "AlN", "note": "Its cell has 58 Å², with an electrode strained by up to 6%. It has doubts on a distorted electrode.", "r²SCAN+rVV10": 4.1, "PBEsol": 3.5, "LDA": 3.61, "RPBE": 3.59}, {"member": "Al₀.₆₇Sc₀.₃₃N", "note": "Its cell has 28 Å², with an electrode strained by up to 3%. It has doubts on a distorted electrode and spin.", "r²SCAN+rVV10": 2.23, "PBEsol": 1.88, "RPBE": 1.99}, {"member": "Al₀.₈₆B₀.₁₄N", "note": "Its cell has 56 Å², with an electrode strained by up to 5%. It has doubts on a distorted electrode and spin. ", "r²SCAN+rVV10": 3.59, "PBEsol": 3.1, "LDA": 3.22, "RPBE": 3.17}, {"member": "Al₀.₈₆Sc₀.₁₄N", "note": "Its cell has 61 Å², with an electrode strained by up to 4%. It has doubts on a distorted electrode.", "r²SCAN+rVV10": 2.93, "PBEsol": 2.53, "LDA": 2.5, "RPBE": 2.64}, {"member": "GaN", "note": "Its cell has 61 Å², with an electrode strained by up to 3%. It has doubts on a distorted electrode and spin.", "r²SCAN+rVV10": 1.14, "PBEsol": 0.88, "LDA": 0.95, "RPBE": 0.95}, {"member": "Ga₀.₆₇Sc₀.₃₃N", "note": "Its cell has 28 Å², with an electrode strained by up to 1%. It has doubts on a distorted electrode and spin.", "r²SCAN+rVV10": 2.26, "PBEsol": 1.94, "LDA": 2.0, "RPBE": 2.06}, {"member": "ZnO", "note": "Its cell has 27 Å², with an electrode strained by up to 4%. It has doubts on a distorted electrode, spin and carriers that may spill into the film in r²SCAN+rVV10.", "PBEsol": -0.02, "LDA": 0.0, "RPBE": 0.18}, {"member": "Zn₀.₆₇Mg₀.₃₃O", "note": "Its cell has 27 Å², with an electrode strained by up to 3%. It has doubts on a distorted electrode, spin and a band edge that may pin a lower method.", "r²SCAN+rVV10": 0.84, "PBEsol": 0.45, "LDA": 0.47, "RPBE": 0.65}]}, {"quantity": "the electron barrier at the top electrode, with the polarisation pointing away from it, with HSE06's band edges, in eV", "methods_and_checks": ["Each is a shorted, periodic stack at 0 K, relaxed in r²SCAN+rVV10 in VASP from one domain, with interfaces that the learned potential PET-MAD proposed. The other methods are single points on that structure. The electrodes are strained onto the film, by amounts and in cells that can differ between members. An alloy is one ordered arrangement. A stack with an electrode of pure Fe, Co or Ni has collinear spin, and any other has no spin, even if it's magnetic. A barrier is the distance from the Fermi level to the film's band edge, extrapolated to its outermost cations along the straight line of the electrostatic potential at its middle's atoms, whose slope is the field. In a polar (001) fluorite that line is fitted with a tail from each face, which falls to 31% a plane, so its field is the one that the middle would have without the faces' distortions. The values with HSE06's edges are r²SCAN+rVV10's, moved by HSE06's shift of the edge in the film's bulk, so for one bulk their changes are r²SCAN+rVV10's own. These ideal interfaces miss our marks against measured ones, which are rough, oxidised and full of defects. Our 52 barriers with HSE06's edges are a mean of 0.6 eV (28%) off, counting three that we couldn't calculate as wholly wrong, and their changes between electrodes 0.47 eV (94%), with 71% of signs right. In GaN the Fermi level always came out too near the valence band, by up to 1.2 eV. In our own tests, HSE06 in the whole stack differed from its edges alone by a mean of 0.15 eV, and by up to 0.7 (25%). An electrode twice as thick moved two stacks' barriers by up to 0.07 eV (3%), and Quantum ESPRESSO matched VASP's PBEsol barriers to a mean of 0.01 eV (under 1%). Faces of nearly the same energy can have very different barriers, and the search can miss a lower one. Between HfO₂, Hf₀.₅Zr₀.₅O₂ and ZrO₂ on one electrode, beyond the usual shift between those films, 30% of the barriers differed by over 0.25 eV (14% of their mean), and the worst by 2.5 eV, which can reverse the change on switching. So such a difference may come from the face that was found, and not from the film or electrode."], "members": [{"member": "AlN", "note": "Its cell has 58 Å², with an electrode strained by up to 6%. It has doubts on a distorted electrode.", "HSE06's edges on r²SCAN+rVV10's line-up": 3.67}, {"member": "Al₀.₆₇Sc₀.₃₃N", "note": "Its cell has 28 Å², with an electrode strained by up to 3%. It has doubts on a distorted electrode and spin.", "HSE06's edges on r²SCAN+rVV10's line-up": 2.63}, {"member": "Al₀.₈₆B₀.₁₄N", "note": "Its cell has 56 Å², with an electrode strained by up to 5%. It has doubts on a distorted electrode and spin. ", "HSE06's edges on r²SCAN+rVV10's line-up": 3.89}, {"member": "Al₀.₈₆Sc₀.₁₄N", "note": "Its cell has 61 Å², with an electrode strained by up to 4%. It has doubts on a distorted electrode.", "HSE06's edges on r²SCAN+rVV10's line-up": 3.07}, {"member": "GaN", "note": "Its cell has 61 Å², with an electrode strained by up to 3%. It has doubts on a distorted electrode and spin.", "HSE06's edges on r²SCAN+rVV10's line-up": 1.18}, {"member": "Ga₀.₆₇Sc₀.₃₃N", "note": "Its cell has 28 Å², with an electrode strained by up to 1%. It has doubts on a distorted electrode and spin.", "HSE06's edges on r²SCAN+rVV10's line-up": 2.95}, {"member": "ZnO", "note": "Its cell has 27 Å², with an electrode strained by up to 4%. It has doubts on a distorted electrode, spin and carriers that may spill into the film in r²SCAN+rVV10.", "HSE06's edges on r²SCAN+rVV10's line-up": 1.54}, {"member": "Zn₀.₆₇Mg₀.₃₃O", "note": "Its cell has 27 Å², with an electrode strained by up to 3%. It has doubts on a distorted electrode, spin and a band edge that may pin a lower method.", "HSE06's edges on r²SCAN+rVV10's line-up": 0.74}]}, {"quantity": "the electron barrier at the top electrode, with the polarisation pointing away from it, in eV", "methods_and_checks": ["Each is a shorted, periodic stack at 0 K, relaxed in r²SCAN+rVV10 in VASP from one domain, with interfaces that the learned potential PET-MAD proposed. The other methods are single points on that structure. The electrodes are strained onto the film, by amounts and in cells that can differ between members. An alloy is one ordered arrangement. A stack with an electrode of pure Fe, Co or Ni has collinear spin, and any other has no spin, even if it's magnetic. A barrier is the distance from the Fermi level to the film's band edge, extrapolated to its outermost cations along the straight line of the electrostatic potential at its middle's atoms, whose slope is the field. In a polar (001) fluorite that line is fitted with a tail from each face, which falls to 31% a plane, so its field is the one that the middle would have without the faces' distortions. These ideal interfaces miss our marks against measured ones, which are rough, oxidised and full of defects. Our 52 barriers with HSE06's edges are a mean of 0.6 eV (28%) off, counting three that we couldn't calculate as wholly wrong, and their changes between electrodes 0.47 eV (94%), with 71% of signs right. In GaN the Fermi level always came out too near the valence band, by up to 1.2 eV. In our own tests, HSE06 in the whole stack differed from its edges alone by a mean of 0.15 eV, and by up to 0.7 (25%). An electrode twice as thick moved two stacks' barriers by up to 0.07 eV (3%), and Quantum ESPRESSO matched VASP's PBEsol barriers to a mean of 0.01 eV (under 1%). Faces of nearly the same energy can have very different barriers, and the search can miss a lower one. Between HfO₂, Hf₀.₅Zr₀.₅O₂ and ZrO₂ on one electrode, beyond the usual shift between those films, 30% of the barriers differed by over 0.25 eV (14% of their mean), and the worst by 2.5 eV, which can reverse the change on switching. So such a difference may come from the face that was found, and not from the film or electrode."], "members": [{"member": "AlN", "note": "Its cell has 58 Å², with an electrode strained by up to 6%. It has doubts on a distorted electrode.", "r²SCAN+rVV10": 3.57, "PBEsol": 3.02, "LDA": 3.13, "RPBE": 3.11}, {"member": "Al₀.₆₇Sc₀.₃₃N", "note": "Its cell has 28 Å², with an electrode strained by up to 3%. It has doubts on a distorted electrode and spin.", "r²SCAN+rVV10": 2.29, "PBEsol": 1.92, "LDA": 1.89, "RPBE": 2.05}, {"member": "Al₀.₈₆B₀.₁₄N", "note": "Its cell has 56 Å², with an electrode strained by up to 5%. It has doubts on a distorted electrode and spin. ", "r²SCAN+rVV10": 3.77, "PBEsol": 3.29, "LDA": 3.41, "RPBE": 3.37}, {"member": "Al₀.₈₆Sc₀.₁₄N", "note": "Its cell has 61 Å², with an electrode strained by up to 4%. It has doubts on a distorted electrode.", "r²SCAN+rVV10": 2.75, "PBEsol": 2.4, "LDA": 2.36, "RPBE": 2.5}, {"member": "GaN", "note": "Its cell has 61 Å², with an electrode strained by up to 3%. It has doubts on a distorted electrode and spin.", "r²SCAN+rVV10": 0.81, "PBEsol": 0.64, "LDA": 0.72, "RPBE": 0.7}, {"member": "Ga₀.₆₇Sc₀.₃₃N", "note": "Its cell has 28 Å², with an electrode strained by up to 1%. It has doubts on a distorted electrode and spin.", "r²SCAN+rVV10": 2.62, "PBEsol": 2.27, "LDA": 2.34, "RPBE": 2.41}, {"member": "ZnO", "note": "Its cell has 27 Å², with an electrode strained by up to 4%. It has doubts on a distorted electrode, spin and carriers that may spill into the film in r²SCAN+rVV10.", "r²SCAN+rVV10": 1.1, "PBEsol": 0.67, "LDA": 0.7, "RPBE": 0.88}, {"member": "Zn₀.₆₇Mg₀.₃₃O", "note": "Its cell has 27 Å², with an electrode strained by up to 3%. It has doubts on a distorted electrode, spin and a band edge that may pin a lower method.", "r²SCAN+rVV10": 0.34, "LDA": 0.1}]}, {"quantity": "the upward polarisation in the film's middle, as a share of the bulk's at the same strain, after relaxing from the upward state", "methods_and_checks": ["Each is a shorted, periodic stack at 0 K, relaxed in r²SCAN+rVV10 in VASP from one domain, with interfaces that the learned potential PET-MAD proposed. The other methods are single points on that structure. The electrodes are strained onto the film, by amounts and in cells that can differ between members. An alloy is one ordered arrangement. A stack with an electrode of pure Fe, Co or Ni has collinear spin, and any other has no spin, even if it's magnetic. The barriers' changes on switching also miss our mark. Eight are a mean of 0.7 eV (130%) from measured ones, which is worse than guessing no change. SrRuO₃'s screening length on BaTiO₃ is 2.1 and 3.4 times two measured ones. An electrode twice as thick moved two stacks' changes by 0.05 eV (14 and 10%). Faces of nearly the same energy can have very different barriers, and the search can miss a lower one. Between HfO₂, Hf₀.₅Zr₀.₅O₂ and ZrO₂ on one electrode, beyond the usual shift between those films, 30% of the barriers differed by over 0.25 eV (14% of their mean), and the worst by 2.5 eV, which can reverse the change on switching. So such a difference may come from the face that was found, and not from the film or electrode."], "members": [{"member": "AlN", "note": "Its cell has 58 Å², with an electrode strained by up to 6%. It has doubts on a distorted electrode.", "r²SCAN+rVV10": 1.01}, {"member": "Al₀.₆₇Sc₀.₃₃N", "note": "Its cell has 28 Å², with an electrode strained by up to 3%. It has doubts on a distorted electrode and spin.", "r²SCAN+rVV10": 0.98}, {"member": "Al₀.₈₆B₀.₁₄N", "note": "Its cell has 56 Å², with an electrode strained by up to 5%. It has doubts on a distorted electrode and spin. ", "r²SCAN+rVV10": 1.0}, {"member": "Al₀.₈₆Sc₀.₁₄N", "note": "Its cell has 61 Å², with an electrode strained by up to 4%. It has doubts on a distorted electrode.", "r²SCAN+rVV10": 1.0}, {"member": "GaN", "note": "Its cell has 61 Å², with an electrode strained by up to 3%. It has doubts on a distorted electrode and spin.", "r²SCAN+rVV10": 1.0}, {"member": "Ga₀.₆₇Sc₀.₃₃N", "note": "Its cell has 28 Å², with an electrode strained by up to 1%. It has doubts on a distorted electrode and spin.", "r²SCAN+rVV10": 0.98}, {"member": "ZnO", "note": "Its cell has 27 Å², with an electrode strained by up to 4%. It has doubts on a distorted electrode, spin and carriers that may spill into the film in r²SCAN+rVV10.", "r²SCAN+rVV10": 0.97}, {"member": "Zn₀.₆₇Mg₀.₃₃O", "note": "Its cell has 27 Å², with an electrode strained by up to 3%. It has doubts on a distorted electrode, spin and a band edge that may pin a lower method.", "r²SCAN+rVV10": 1.01}]}, {"quantity": "the top electrode's electron barrier with the polarisation pointing away from it, less that with it pointing towards it, in eV", "methods_and_checks": ["Each is a shorted, periodic stack at 0 K, relaxed in r²SCAN+rVV10 in VASP from one domain, with interfaces that the learned potential PET-MAD proposed. The other methods are single points on that structure. The electrodes are strained onto the film, by amounts and in cells that can differ between members. An alloy is one ordered arrangement. A stack with an electrode of pure Fe, Co or Ni has collinear spin, and any other has no spin, even if it's magnetic. A barrier is the distance from the Fermi level to the film's band edge, extrapolated to its outermost cations along the straight line of the electrostatic potential at its middle's atoms, whose slope is the field. In a polar (001) fluorite that line is fitted with a tail from each face, which falls to 31% a plane, so its field is the one that the middle would have without the faces' distortions. A cubic electrode on a perovskite starts from one registry in both polarities, and otherwise each polarity has its own lowest interfaces. A change in their bonding can outweigh the imperfect screening, and reverse the sign. The barriers' changes on switching also miss our mark. Eight are a mean of 0.7 eV (130%) from measured ones, which is worse than guessing no change. SrRuO₃'s screening length on BaTiO₃ is 2.1 and 3.4 times two measured ones. An electrode twice as thick moved two stacks' changes by 0.05 eV (14 and 10%). Faces of nearly the same energy can have very different barriers, and the search can miss a lower one. Between HfO₂, Hf₀.₅Zr₀.₅O₂ and ZrO₂ on one electrode, beyond the usual shift between those films, 30% of the barriers differed by over 0.25 eV (14% of their mean), and the worst by 2.5 eV, which can reverse the change on switching. So such a difference may come from the face that was found, and not from the film or electrode."], "members": [{"member": "AlN", "note": "Its cell has 58 Å², with an electrode strained by up to 6%. It has doubts on a distorted electrode.", "r²SCAN+rVV10": -0.53, "PBEsol": -0.47, "LDA": -0.48, "RPBE": -0.48}, {"member": "Al₀.₆₇Sc₀.₃₃N", "note": "Its cell has 28 Å², with an electrode strained by up to 3%. It has doubts on a distorted electrode and spin."}, {"member": "Al₀.₈₆B₀.₁₄N", "note": "Its cell has 56 Å², with an electrode strained by up to 5%. It has doubts on a distorted electrode and spin. ", "r²SCAN+rVV10": 0.17, "PBEsol": 0.19, "LDA": 0.19, "RPBE": 0.19}, {"member": "Al₀.₈₆Sc₀.₁₄N", "note": "Its cell has 61 Å², with an electrode strained by up to 4%. It has doubts on a distorted electrode.", "r²SCAN+rVV10": -0.18, "PBEsol": -0.14, "LDA": -0.14, "RPBE": -0.14}, {"member": "GaN", "note": "Its cell has 61 Å², with an electrode strained by up to 3%. It has doubts on a distorted electrode and spin.", "LDA": -0.23, "RPBE": -0.26}, {"member": "Ga₀.₆₇Sc₀.₃₃N", "note": "Its cell has 28 Å², with an electrode strained by up to 1%. It has doubts on a distorted electrode and spin."}, {"member": "ZnO", "note": "Its cell has 27 Å², with an electrode strained by up to 4%. It has doubts on a distorted electrode, spin and carriers that may spill into the film in r²SCAN+rVV10.", "r²SCAN+rVV10": 0.74, "PBEsol": 0.69, "LDA": 0.7, "RPBE": 0.71}, {"member": "Zn₀.₆₇Mg₀.₃₃O", "note": "Its cell has 27 Å², with an electrode strained by up to 3%. It has doubts on a distorted electrode, spin and a band edge that may pin a lower method.", "r²SCAN+rVV10": -0.49, "PBEsol": -0.4, "LDA": -0.37, "RPBE": -0.4}]}, {"quantity": "the top electrode's effective screening length, in Å", "methods_and_checks": ["Each is a shorted, periodic stack at 0 K, relaxed in r²SCAN+rVV10 in VASP from one domain, with interfaces that the learned potential PET-MAD proposed. The other methods are single points on that structure. The electrodes are strained onto the film, by amounts and in cells that can differ between members. An alloy is one ordered arrangement. A stack with an electrode of pure Fe, Co or Ni has collinear spin, and any other has no spin, even if it's magnetic. A barrier is the distance from the Fermi level to the film's band edge, extrapolated to its outermost cations along the straight line of the electrostatic potential at its middle's atoms, whose slope is the field. In a polar (001) fluorite that line is fitted with a tail from each face, which falls to 31% a plane, so its field is the one that the middle would have without the faces' distortions. The effective screening length is ε₀ times the barrier's change on switching, over the displacement field's. A cubic electrode on a perovskite starts from one registry in both polarities, and otherwise each polarity has its own lowest interfaces. A change in their bonding can outweigh the imperfect screening, and reverse the sign. The barriers' changes on switching also miss our mark. Eight are a mean of 0.7 eV (130%) from measured ones, which is worse than guessing no change. SrRuO₃'s screening length on BaTiO₃ is 2.1 and 3.4 times two measured ones. An electrode twice as thick moved two stacks' changes by 0.05 eV (14 and 10%). Faces of nearly the same energy can have very different barriers, and the search can miss a lower one. Between HfO₂, Hf₀.₅Zr₀.₅O₂ and ZrO₂ on one electrode, beyond the usual shift between those films, 30% of the barriers differed by over 0.25 eV (14% of their mean), and the worst by 2.5 eV, which can reverse the change on switching. So such a difference may come from the face that was found, and not from the film or electrode."], "members": [{"member": "AlN", "note": "Its cell has 58 Å², with an electrode strained by up to 6%. It has doubts on a distorted electrode.", "r²SCAN+rVV10": -0.017}, {"member": "Al₀.₆₇Sc₀.₃₃N", "note": "Its cell has 28 Å², with an electrode strained by up to 3%. It has doubts on a distorted electrode and spin."}, {"member": "Al₀.₈₆B₀.₁₄N", "note": "Its cell has 56 Å², with an electrode strained by up to 5%. It has doubts on a distorted electrode and spin. ", "r²SCAN+rVV10": 0.006}, {"member": "Al₀.₈₆Sc₀.₁₄N", "note": "Its cell has 61 Å², with an electrode strained by up to 4%. It has doubts on a distorted electrode.", "r²SCAN+rVV10": -0.006}, {"member": "GaN", "note": "Its cell has 61 Å², with an electrode strained by up to 3%. It has doubts on a distorted electrode and spin.", "r²SCAN+rVV10": -0.011}, {"member": "Ga₀.₆₇Sc₀.₃₃N", "note": "Its cell has 28 Å², with an electrode strained by up to 1%. It has doubts on a distorted electrode and spin."}, {"member": "ZnO", "note": "Its cell has 27 Å², with an electrode strained by up to 4%. It has doubts on a distorted electrode, spin and carriers that may spill into the film in r²SCAN+rVV10.", "r²SCAN+rVV10": 0.041}, {"member": "Zn₀.₆₇Mg₀.₃₃O", "note": "Its cell has 27 Å², with an electrode strained by up to 3%. It has doubts on a distorted electrode, spin and a band edge that may pin a lower method.", "r²SCAN+rVV10": -0.026}]}, {"quantity": "the field along the polarisation, in MV/cm", "methods_and_checks": ["Each is a shorted, periodic stack at 0 K, relaxed in r²SCAN+rVV10 in VASP from one domain, with interfaces that the learned potential PET-MAD proposed. The other methods are single points on that structure. The electrodes are strained onto the film, by amounts and in cells that can differ between members. An alloy is one ordered arrangement. A stack with an electrode of pure Fe, Co or Ni has collinear spin, and any other has no spin, even if it's magnetic. A barrier is the distance from the Fermi level to the film's band edge, extrapolated to its outermost cations along the straight line of the electrostatic potential at its middle's atoms, whose slope is the field. In a polar (001) fluorite that line is fitted with a tail from each face, which falls to 31% a plane, so its field is the one that the middle would have without the faces' distortions. A cubic electrode on a perovskite starts from one registry in both polarities, and otherwise each polarity has its own lowest interfaces. A change in their bonding can outweigh the imperfect screening, and reverse the sign. The barriers' changes on switching also miss our mark. Eight are a mean of 0.7 eV (130%) from measured ones, which is worse than guessing no change. SrRuO₃'s screening length on BaTiO₃ is 2.1 and 3.4 times two measured ones. An electrode twice as thick moved two stacks' changes by 0.05 eV (14 and 10%). Faces of nearly the same energy can have very different barriers, and the search can miss a lower one. Between HfO₂, Hf₀.₅Zr₀.₅O₂ and ZrO₂ on one electrode, beyond the usual shift between those films, 30% of the barriers differed by over 0.25 eV (14% of their mean), and the worst by 2.5 eV, which can reverse the change on switching. So such a difference may come from the face that was found, and not from the film or electrode."], "members": [{"member": "AlN", "note": "Its cell has 58 Å², with an electrode strained by up to 6%. It has doubts on a distorted electrode.", "r²SCAN+rVV10": 3.03, "PBEsol": 2.72, "LDA": 2.73, "RPBE": 2.75}, {"member": "Al₀.₆₇Sc₀.₃₃N", "note": "Its cell has 28 Å², with an electrode strained by up to 3%. It has doubts on a distorted electrode and spin."}, {"member": "Al₀.₈₆B₀.₁₄N", "note": "Its cell has 56 Å², with an electrode strained by up to 5%. It has doubts on a distorted electrode and spin. ", "r²SCAN+rVV10": -1.02, "PBEsol": -1.12, "LDA": -1.11, "RPBE": -1.15}, {"member": "Al₀.₈₆Sc₀.₁₄N", "note": "Its cell has 61 Å², with an electrode strained by up to 4%. It has doubts on a distorted electrode.", "r²SCAN+rVV10": 1.01, "PBEsol": 0.78, "LDA": 0.79, "RPBE": 0.79}, {"member": "GaN", "note": "Its cell has 61 Å², with an electrode strained by up to 3%. It has doubts on a distorted electrode and spin.", "r²SCAN+rVV10": 1.8, "PBEsol": 1.34, "LDA": 1.28, "RPBE": 1.41}, {"member": "Ga₀.₆₇Sc₀.₃₃N", "note": "Its cell has 28 Å², with an electrode strained by up to 1%. It has doubts on a distorted electrode and spin."}, {"member": "ZnO", "note": "Its cell has 27 Å², with an electrode strained by up to 4%. It has doubts on a distorted electrode, spin and carriers that may spill into the film in r²SCAN+rVV10.", "r²SCAN+rVV10": -4.08, "PBEsol": -3.82, "LDA": -3.86, "RPBE": -3.89}, {"member": "Zn₀.₆₇Mg₀.₃₃O", "note": "Its cell has 27 Å², with an electrode strained by up to 3%. It has doubts on a distorted electrode, spin and a band edge that may pin a lower method.", "r²SCAN+rVV10": 2.71, "PBEsol": 2.21, "LDA": 2.04, "RPBE": 2.21}]}]}